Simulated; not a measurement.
{"formula": "CsNa2Tl3Cl6", "space_group": "C2/m", "property": "effective masses", "method": {"name": "r²SCAN+rVV10 without spin–orbit coupling or phonons, as the bare bands' conductivity masses, averaged over each edge's carriers at 300 K", "program": "The DFT code and BoltzTraP2 26.3.1", "known_error": "Without spin–orbit coupling, masses in compounds of Tl, Pb, Bi, Po or At can be far off, and in our tests on two lead chalcogenides were about four times the measured ones or more."}, "notes": ["A carrier's mass is the harmonic mean over directions.", "The distance to the next band is the least at one k-point, among the states within 0.1 eV of the edge.", "Spin–orbit coupling on its heavy atoms can change the masses markedly.", "Coordinates of k are in the reciprocal axes of the conventional cell.", "The remaining notes are on the crystal's structure and ground state.", "Without spin–orbit coupling, the gap in r²SCAN+rVV10 of a halide of Tl or Pb is typically about 10% too narrow.", "With spin–orbit coupling a gap in r²SCAN+rVV10 is usually too narrow, so it needn't be nearer the real one than the gap without."], "values": {"electron_mass_mₑ": 2.0, "electron_masses_by_direction_mₑ": {"along b": 0.78, "normal to the bc plane": 8.6, "along c": 15}, "electron_density_of_states_mass_mₑ": 5.1, "effective_density_of_conduction_states_at_300_K_per_cm3": 2.9e+20, "conduction_bottom_at": "near k = (0.84, 0.46, 0.16)", "distance_to_the_next_conduction_band_eV": 0.1, "hole_mass_mₑ": 2.3, "hole_masses_by_direction_mₑ": {"along c": 1.5, "along b": 1.7, "normal to the bc plane": 22}, "hole_density_of_states_mass_mₑ": 4.9, "effective_density_of_valence_states_at_300_K_per_cm3": 2.8e+20, "valence_top_at": "zone-boundary point k = (0.5, 0.5, −0.5)", "distance_to_the_next_valence_band_eV": 0.46}, "structure": {"cell": {"a": 19.114, "b": 4.343, "c": 8.824, "beta": 101.6}, "sites": [["Cs", "2a", 0, 0, 0], ["Na", "4i", 0.322, 0, 0.6527], ["Tl", "2c", 0, 0, 0.5], ["Tl", "4i", 0.3381, 0, 0.1737], ["Cl", "4i", 0.1761, 0, 0.5761], ["Cl", "4i", 0.1839, 0, 0.1226], ["Cl", "4i", 0.4655, 0, 0.7174]], "relaxed_in": "r²SCAN+rVV10", "starting_structure": "a calculated one from the Alexandria database"}, "ground_state": {"method": "r²SCAN+rVV10", "program": "dft", "energy_above_hull_meV_per_atom": 61, "magnetic_order": "none"}, "run_times": {"this_property": ["r²SCAN+rVV10 single point with band energies, 5 runs (12 atoms, 36 k-points): from 11 s (bands at 50 k-points) to 33 s (bands at 265 k-points) on 16 vCPUs (Intel Xeon), summing to 1.7 min.", "r²SCAN+rVV10 single point with band energies (12 atoms, 36 k-points, bands at 2 k-points): 11 s on 4 vCPUs (Intel Xeon).", "BoltzTraP2, band interpolation and Boltzmann transport (12 atoms, 3 bands, 542 irreducible k-points): 6 s on 4 vCPUs (AMD EPYC).", "Together these used 28 vCPU-minutes."]}}